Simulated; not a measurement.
{"property": "XPS core-level shifts at a defect", "host": "cubic BN", "formula": "BN", "space_group": "F-43m", "defect": "S on a site of N next to Si on a site of B", "symbol": "S_N–Si_B(0)", "charge": 0, "series": ["Core-level shifts of Si in cubic BN", "Core-level shifts of S in cubic BN", "Core-level shifts of the host's atoms around a guest on a site of N next to Si on a site of B in cubic BN"], "method": "Every value is calculated by DFT, and not measured, in the plane-wave PAW program VASP 6.6.1. The cell has 216 sites, on a lattice from r²SCAN in our DFT code, with one mean-value k-point, a cutoff of 410 eV and the PAW files B_GW, N, S_GW and Si_GW. The start is the lowest state of this charge in an earlier search of many sites, shapes and spins, in r²SCAN and HSE06. Its relaxation is in the meta-GGA r²SCAN, as a closed shell. That state's bonds, charges and core levels are used to choose at most three atoms, within 5.5 Å of the defect. On that structure, r²SCAN, the screened hybrid HSE06 and the GGA PBEsol give each one's binding energy as the difference of two total energies (ΔSCF), without and with a whole core hole. Its electron leaves the cell, the valence electrons relax, and the atoms and the other core electrons are held. The hole has no spin, and there is no spin–orbit coupling. Such an energy holds a constant of the PAW file, so only its shift is given, from a reference in the same supercell. Our own code aligns each cell with the perfect one by its far atoms' core levels, and takes out the potential of a charged defect's images, as Kumagai and Oba's point charges (Phys. Rev. B 89, 195205) in the crystal's calculated static permittivity. Bader charges are from critic2, with the smooth valence density summed in the whole density's basins, so they can differ from all-electron ones. The warm-ups start from neutral atoms' density, which in a charged cell draws a harmless warning from VASP's mixer (BRMIX).", "definitions": "A positive shift is to a higher binding energy. It's that between two peaks of one sample, with one Fermi level, in the limit of few defects. A defect that moves the Fermi level also moves all the peaks together, which isn't counted. A charged defect's own potential is counted, with no screening by free carriers or by a nearby defect of the other sign. The initial-state part is from the Kohn–Sham core level in the ground state, and the screening part is the rest, which is negative where the electrons screen the hole better than at the reference. The final state is the one that an SCF with a closed shell reached, and there are no satellites, widths or intensities. Few atoms lie beside a dilute defect, so a shift doesn't show that its peak could be seen. A small v is a vacancy.", "lab_check": "This method missed its lab check, whose mark was a mean miss of 25%. On 36 shifts of a host's atom with one or two known bonds changed, r²SCAN's mean miss was 0.63 eV, or 56% of the measured shifts' mean size (59% in HSE06 and 52% in PBEsol). Of the 34 that were measured at 0.3 eV or more, it gave 33 the right sign and 1 almost no shift, but it gave the smaller shift of Si–H in silicon the wrong sign. All are lines of O, C, Si, Ge or As, so no metal's line was checked, and none was measured at a lone defect in a bulk crystal. They are of the same bond at a surface, at an interface or in a film, where its strain, screening and charge differ. Our shift was too large in 13 of the 14 where our defect was charged (mostly O–H), and too small in 15 of the 22 where it was neutral. On 6 shifts between two forms of a guest, mostly in heavily doped or implanted samples, r²SCAN's mean miss was 2.55 eV (89%), with every sign right. Most of that miss is from two shifts in SiO₂ between forms of opposite charge, which it made about 2.5 times too large.", "known_error": "In our tests in r²SCAN, a cell about twice as large moved 35 shifts at 16 charged defects by a mean 0.02 eV (1.5% of their mean size) and at most 0.08, and 12 shifts at 6 neutral ones by a mean 0.04 eV (6%) and at most 0.15, at a deep defect in silicon. A cutoff of 600 eV with harder PAW files for the light elements moved 20 shifts by a mean 0.01 eV (0.7%). Like atoms' core levels in the perfect cells differ by up to 0.04 eV, and mostly by under 0.01, so a shift of under 0.1 eV means little. Searching 61 defects again, with three times the random moves, found a lower state at 7 of their 183 stable charges (4%).", "notes": ["In our tests on a few gas molecules, the frozen core of this PAW file for Si made Si 2p shifts about 10% larger than all-electron ΔSCF's in PySCF with bonds to F or Cl, and about 20% with bonds to O.", "In our tests on a few gas molecules, the frozen core of this PAW file for S made S 2p shifts about 6% larger than all-electron ΔSCF's in PySCF."], "lines": [{"line": "Si 2p", "atom": "Si1", "which": "the defect's own Si", "neighbours_in_r²SCAN": "3 N at 1.64 to 1.74 Å, 1 B at 1.92 Å and 1 S at 2.12 Å", "Bader_charge_in_r²SCAN_e": 2.86, "against": "the line of Si_B(+1) in the same crystal", "shift_eV": {"r²SCAN": -2.86, "HSE06": -2.89, "PBEsol": -2.73}, "agreement_between_methods": "The three methods agree on the sign. They span 0.16 eV, or 6% of their mean size.", "parts_in_r²SCAN_eV": {"initial_state": -2.46, "screening": -0.4}, "alignment_and_images_included_in_r²SCAN_eV": -0.41, "reference_sites_in_r²SCAN": [{"neighbours": "4 N at 1.68 Å", "Bader_charge_e": 3.08}]}, {"line": "S 2p", "atom": "S2", "which": "the defect's own S", "neighbours_in_r²SCAN": "3 B at 1.78 to 1.79 Å and 1 Si at 2.12 Å", "Bader_charge_in_r²SCAN_e": -1.43, "against": "the line of S_N(+1) in the same crystal", "shift_eV": {"r²SCAN": -1.26, "HSE06": -1.29, "PBEsol": -1.27}, "agreement_between_methods": "The three methods agree on the sign. They span 0.03 eV, or 2% of their mean size.", "parts_in_r²SCAN_eV": {"initial_state": -1.23, "screening": -0.03}, "alignment_and_images_included_in_r²SCAN_eV": -0.42, "reference_sites_in_r²SCAN": [{"neighbours": "4 B at 1.78 Å", "Bader_charge_e": -1.38}]}, {"line": "N 1s", "atom": "N3", "which": "the N whose bonds the defect changes most, or one of several such, which is on or near a site of its own, 1.6 Å from the nearest part of the defect", "neighbours_in_r²SCAN": "2 B at 1.42 Å and 1 Si at 1.64 Å", "Bader_charge_in_r²SCAN_e": -2.2, "against": "the line of N in the perfect crystal", "shift_eV": {"r²SCAN": -2.79, "HSE06": -2.93, "PBEsol": -2.65}, "agreement_between_methods": "The three methods agree on the sign. They span 0.28 eV, or 10% of their mean size.", "parts_in_r²SCAN_eV": {"initial_state": -2.46, "screening": -0.33}, "alignment_and_images_included_in_r²SCAN_eV": 0.2, "reference_sites_in_r²SCAN": [{"neighbours": "4 B at 1.56 Å", "Bader_charge_e": -2.19}]}], "structure_in_r²SCAN": {"shape": "One Si lies 0.61 Å from a 4-fold site of B, with 3 N at 1.64 to 1.74 Å, 1 B at 1.92 Å and 1 S at 2.12 Å. One S lies on a 4-fold site of N, with 3 B at 1.78 to 1.79 Å and 1 Si at 2.12 Å. Those two atoms are 2.12 Å apart. Of the host's other atoms, these have drawn apart: B–N from 1.56 to 2.14 Å.", "largest_force_eV_per_Å": 0.02, "triplet_above_the_closed_shell_at_this_structure_and_k_point_eV": 2.58, "nearest_and_most_shifted_atoms": {"columns": "atom, x, y and z (Å from the defect's middle), Bader charge (e), and initial-state shift (eV; B 1s, N 1s, S 2p and Si 2p) from its own site in the perfect crystal, or for one of the defect's own atoms from its reference", "rows": ["Si1 -0.652 0.524 0.653 +2.86 -2.46", "S2 0.653 -0.524 -0.652 -1.43 -1.23", "N3 -1.075 -1.008 1.076 -2.20 -2.46", "N4 0.743 1.365 1.250 -2.27 -0.06", "N5 -1.250 1.365 -0.743 -2.27 -0.06", "B6 1.689 0.478 -1.689 +2.12 +0.07", "B7 -0.361 -1.570 -1.699 +2.12 +0.07", "B8 1.699 -1.570 0.362 +2.12 +0.07", "B9 -2.008 0.675 2.008 +1.05 -1.37", "B10 -0.227 2.256 2.123 +2.19 +0.16", "B11 -2.123 2.256 0.227 +2.19 +0.16", "B12 -2.053 -1.582 0.217 +2.21 -0.50", "B13 -0.217 -1.582 2.053 +2.21 -0.50", "N14 -1.136 1.390 3.051 -2.23 -0.28", "N15 -3.050 1.390 1.136 -2.23 -0.28", "N16 0.672 1.305 -2.505 -2.18 +0.37", "N17 2.505 1.305 -0.672 -2.18 +0.37", "N18 -2.906 -0.497 2.907 -2.16 -0.36", "B19 -3.898 2.228 2.048 +2.20 -0.33"]}, "references": {"S_N(+1)": "One S lies on a 4-fold site of N, with 4 B at 1.78 Å.", "Si_B(+1)": "One Si lies on a 4-fold site of B, with 4 N at 1.68 Å."}, "primitive_cell_Å": ["1.8049 -1.8049 0.0000", "-1.8049 0.0000 -1.8049", "1.8049 1.8049 0.0000"], "supercell_matrix": [[-3, 0, 3], [-3, 0, -3], [-3, -6, -3]], "nearest_image_Å": 10.8}, "run_times": ["r²SCAN relaxation in VASP, with core levels and a triplet's single point, 3 runs (216 atoms): 294 to 491 s each on 16 vCPUs (AMD EPYC, Intel Xeon).", "r²SCAN relaxation of the perfect cell in VASP, with core levels (216 atoms): 154 s on 16 vCPUs (AMD EPYC).", "r²SCAN single point in VASP, and its Bader charges in critic2, 4 runs (216 atoms): 102 to 227 s each on 16 vCPUs (AMD EPYC).", "r²SCAN single points without a core hole and with each, in VASP, from a semilocal warm-up, 4 runs (216 atoms): 181 to 620 s each on 16 vCPUs (AMD EPYC, Intel Xeon).", "HSE06 single point without a core hole, in VASP, from a semilocal warm-up, 4 runs (216 atoms): 336 to 667 s each on 16 vCPUs (AMD EPYC, Intel Xeon).", "HSE06 single point with a core hole, in VASP, from a semilocal warm-up, 6 runs (216 atoms): 272 to 676 s each on 16 vCPUs (AMD EPYC, Intel Xeon).", "PBEsol single points without a core hole and with each, in VASP, from a semilocal warm-up, 4 runs (216 atoms): 98 to 242 s each on 16 vCPUs (AMD EPYC, Intel Xeon).", "PBEsol single point without a core hole, in VASP, from a semilocal warm-up (216 atoms): 150 s on 16 vCPUs (AMD EPYC)."]}